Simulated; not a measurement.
{"material": "amorphous Ge₄₇In₉S₃₀Te₁₄", "family": "selector and phase-change alloys", "design": {"base": "Ge", "second": "Te", "second_percent": 14, "third": "S", "third_percent": 30, "fourth": "In", "fourth_percent": 9}, "nominal_atomic_percent": {"Ge": 47.0, "In": 9.0, "S": 30.0, "Te": 14.0}, "method": "One cell of this glass, which learned potentials quenched from the melt and DFT then relaxed. One cell's values scatter about the glass's. The melts were cooled under a load, which was chosen to bring six trial glasses near their measured densities. So fast a quench leaves more disorder than a real glass has, and the composition may really crystallise or unmix. VASP then calculated the cells in r²SCAN+rVV10 at one k-point, without spin. A cell counts as relaxed if no force is over 0.15 eV/Å. A learned potential proposes how the ions follow a strain or a field, and directions in which it slides are pinned. That can leave one cell's modulus a fifth too high. The moduli are Voigt's averages, an upper bound. Neighbours are counted within 0.4 Å of the sum of their covalent radii but not across four-membered rings, and their means are over the atoms. The mean bond length averages each kind of bond's median. The formation energy is from the elements' crystals and molecules, whose runs had their own cutoff and k-meshes, with no correction. The electrons' responses are plain r²SCAN's. The spectrum is of independent electrons on a finer mesh, with the empty bands raised by HSE06's shift. Tauc's line is fitted where α is 100,000 to 400,000 per cm. The index is at 1550 nm, from that spectrum alone. The index leaves out the defects' absorption, below the Tauc gap or under 0.25 eV in r²SCAN. A nearly gapless cell's index can be a fifth from the others'.", "check_against_measurements": {"summary": "Against measurements on chalcogenide films and glasses, this method's mean error, and its root-mean-square error in a change, were: density 3% low and 4% (32 cases, and 1 with no value); Young's modulus 14% low and 20% (32 cases); index 7% high and 11% (18 cases); dielectric constant κ 4% high and 24% (8 cases, and 2 with no value); Tauc gap 22% low and 29% (27 cases). Over amorphous materials of all sorts, they were 1% high and 2% for 50 bond lengths, and 1% high and 13% for 53 coordination numbers. Between like materials the Tauc gap did no better than predicting no change. There were too few cases to judge dielectric constant κ. No formation energy or thermal conductivity was compared.", "properties": {"density": {"bar": "met", "least_change_taken_as_resolved": "10%"}, "Young's modulus": {"bar": "missed, with an error in a change of 20%, against a bar of 13% and 44% for predicting no change", "least_change_taken_as_resolved": "22%"}, "refractive index": {"bar": "missed, with an error in a change of 11%, against a bar of 3.5% and 22% for predicting no change", "least_change_taken_as_resolved": "13%"}, "mean bond length": {"bar": "missed, with an error in a change of 2.7% among films, against a bar of 2% and 22% for predicting no change", "least_change_taken_as_resolved": "4%"}, "mean coordination number": {"bar": "missed, with an error in a change of 13% (15% among films), against a bar of 10% and 69% for predicting no change", "least_change_taken_as_resolved": "17%"}}, "failed": {"Tauc gap, between like materials": "an error in a change of 29%, against a bar of 9% and 24% for predicting no change"}}, "atoms_in_the_cell": {"Ge": 46, "In": 8, "S": 29, "Te": 14}, "density_g_per_cm3": 4.724, "youngs_modulus_gpa": 40.045, "mean_coordination": 3.216, "mean_bond_length_angstrom": 2.566, "formation_energy_ev_per_atom": -0.113, "static_dielectric_constant": 24.933, "refractive_index": 4.132, "tauc_gap_ev": 0.673, "bulk_modulus_gpa": 29.728, "shear_modulus_gpa": 15.698, "electronic_dielectric_constant": 13.72, "hse06_gap_between_levels_at_gamma_ev": 0.879, "failures": [], "structure_from_the_learned_potential": {"cubic_cell_side_angstrom": 13.497, "positions_angstrom": {"Ge": [[8.316, 10.004, 12.895], [7.195, 2.15, 6.086], [9.534, 10.264, 8.594], [4.517, 13.088, 11.13], [8.069, 1.095, 10.188], [0.852, 7.539, 6.493], [7.33, 0.215, 2.835], [10.079, 6.773, 7.05], [10.674, 3.186, 7.66], [1.447, 3.42, 5.299], [5.944, 3.842, 3.369], [0.301, 9.629, 0.85], [10.862, 5.99, 1.38], [9.451, 12.689, 9.247], [1.596, 7.112, 9.069], [4.944, 9.353, 12.991], [3.082, 3.5, 9.602], [11.512, 12.96, 10.675], [4.893, 6.304, 10.933], [11.416, 0.722, 12.763], [1.372, 5.95, 1.12], [1.698, 3.939, 13.197], [3.009, 1.948, 6.66], [12.993, 2.902, 2.009], [12.562, 4.068, 5.962], [9.488, 12.854, 4.536], [13.173, 4.346, 11.77], [6.185, 6.395, 13.47], [9.599, 3.087, 10.015], [2.362, 1.482, 0.076], [0.074, 0.314, 0.367], [11.907, 12.525, 1.69], [0.9, 8.452, 3.006], [1.028, 7.737, 12.867], [4.643, 10.204, 3.76], [11.11, 3.014, 11.998], [6.372, 9.953, 6.019], [12.178, 6.563, 5.696], [12.08, 8.344, 9.99], [8.212, 8.562, 7.245], [0.868, 11.64, 13.022], [5.143, 6.585, 6.804], [5.779, 6.143, 2.483], [9.492, 4.784, 4.095], [3.322, 6.486, 2.614], [2.589, 11.546, 6.094]], "In": [[7.492, 4.002, 13.059], [3.931, 0.851, 4.378], [1.18, 13.233, 9.587], [11.624, 9.987, 5.037], [8.737, 6.972, 10.658], [5.249, 9.62, 9.354], [8.512, 8.886, 2.876], [4.683, 12.821, 7.467]], "S": [[13.363, 11.4, 10.859], [3.414, 11.691, 9.549], [9.983, 9.41, 10.733], [2.95, 12.027, 3.827], [5.36, 3.61, 5.523], [1.055, 9.454, 5.203], [10.133, 0.249, 1.084], [3.501, 4.488, 11.803], [8.063, 3.122, 3.327], [2.608, 1.179, 11.125], [6.587, 7.323, 4.185], [11.47, 7.803, 3.924], [3.788, 8.374, 11.08], [6.986, 7.575, 8.965], [1.443, 2.518, 3.217], [9.072, 4.674, 6.605], [7.933, 4.546, 10.52], [13.019, 5.272, 2.353], [10.052, 3.969, 0.33], [6.676, 11.269, 7.963], [9.128, 10.644, 5.094], [3.637, 5.91, 8.655], [3.196, 8.735, 2.247], [12.559, 1.267, 9.838], [6.462, 10.513, 11.538], [10.816, 6.42, 9.199], [4.425, 8.832, 7.018], [8.243, 7.542, 13.115], [6.407, 0.082, 5.041]], "Te": [[10.151, 0.494, 7.05], [2.678, 5.95, 5.191], [6.449, 11.174, 1.942], [0.449, 4.528, 9.246], [12.091, 6.693, 12.478], [11.247, 2.671, 4.145], [4.986, 1.869, 1.917], [3.478, 11.743, 13.31], [11.245, 10.118, 0.883], [12.272, 12.603, 4.245], [0.925, 0.144, 6.819], [5.968, 1.687, 8.693], [7.158, 1.207, 12.641], [12.086, 10.188, 7.803]]}}, "structure_relaxed_by_dft": {"cubic_cell_side_angstrom": 13.485, "positions_angstrom": {"Ge": [[8.088, 10.146, 13.1], [7.197, 2.145, 6.101], [9.62, 10.214, 8.554], [4.539, 13.059, 11.144], [8.071, 1.074, 10.22], [0.84, 7.611, 6.565], [7.323, 0.263, 2.803], [10.088, 6.751, 6.947], [10.817, 3.091, 7.73], [1.523, 3.536, 5.229], [5.946, 3.85, 3.436], [0.201, 9.538, 0.887], [10.791, 6.032, 1.263], [9.419, 12.607, 9.28], [1.584, 7.023, 9.275], [4.813, 9.261, 12.95], [3.029, 3.5, 9.563], [11.466, 12.889, 10.766], [4.812, 6.278, 10.759], [11.366, 0.727, 12.819], [1.411, 5.934, 1.026], [1.732, 3.86, 13.183], [3.101, 2.075, 6.594], [12.916, 2.926, 1.992], [12.695, 4.155, 6.006], [9.486, 12.808, 4.52], [13.125, 4.259, 11.823], [6.131, 6.38, 0.0], [9.547, 3.116, 10.005], [2.382, 1.381, 0.095], [0.079, 0.265, 0.333], [11.918, 12.578, 1.774], [0.732, 8.262, 3.004], [1.03, 7.75, 12.781], [4.556, 10.107, 3.703], [11.002, 2.999, 12.019], [6.372, 10.042, 5.986], [12.217, 6.585, 5.604], [12.066, 8.289, 9.886], [8.25, 8.562, 7.162], [0.835, 11.545, 13.048], [5.223, 6.616, 6.458], [5.798, 6.141, 2.541], [9.513, 4.751, 4.143], [3.338, 6.539, 2.535], [2.571, 11.536, 6.22]], "In": [[7.382, 3.928, 13.123], [3.848, 0.838, 4.316], [1.173, 13.199, 9.619], [11.807, 10.063, 5.02], [8.716, 7.018, 10.674], [5.28, 9.608, 9.278], [8.691, 8.647, 2.852], [4.669, 12.851, 7.437]], "S": [[13.327, 11.339, 10.885], [3.424, 11.678, 9.541], [10.045, 9.358, 10.683], [2.914, 11.966, 3.87], [5.354, 3.671, 5.601], [1.027, 9.397, 5.104], [10.134, 0.344, 1.212], [3.526, 4.438, 11.804], [8.061, 3.079, 3.376], [2.621, 1.13, 11.171], [6.474, 7.345, 4.337], [11.649, 7.883, 3.803], [3.717, 8.373, 10.93], [7.036, 7.589, 8.883], [1.437, 2.604, 3.171], [9.102, 4.642, 6.598], [7.889, 4.564, 10.612], [12.969, 5.287, 2.216], [9.997, 3.946, 0.388], [6.698, 11.321, 8.002], [9.261, 10.564, 4.944], [3.546, 5.849, 8.642], [3.202, 8.772, 2.132], [12.537, 1.211, 9.931], [6.391, 10.477, 11.561], [10.775, 6.38, 9.101], [4.44, 8.889, 6.927], [8.162, 7.59, 13.152], [6.365, 0.118, 4.999]], "Te": [[9.953, 0.462, 7.075], [2.679, 6.087, 5.143], [6.548, 11.027, 1.951], [0.351, 4.431, 9.281], [12.077, 6.679, 12.391], [11.34, 2.734, 4.212], [4.973, 1.95, 1.897], [3.434, 11.69, 13.341], [11.154, 10.242, 0.808], [12.305, 12.746, 4.32], [0.989, 0.27, 6.869], [5.967, 1.67, 8.695], [7.236, 1.096, 12.688], [12.182, 10.274, 7.794]]}}, "run_times": ["melt and quench on a learned NEP in LAMMPS, and an anneal on PET-MAD-S 1.6, 6 runs (97 to 103 atoms): 1,291 to 1,624 s each on 4 vCPUs (AMD EPYC).", "r²SCAN+rVV10 relaxation in VASP, 6 runs (97 to 103 atoms): 535 to 1,570 s each on 16 vCPUs (AMD EPYC).", "r²SCAN response to a field in VASP, 3 runs (97 to 103 atoms): 1,099 to 5,364 s each on 16 vCPUs (AMD EPYC, Intel Xeon).", "r²SCAN+rVV10 force constants in VASP, 3 runs (97 to 103 atoms): 403 to 616 s each on 16 vCPUs (AMD EPYC, Intel Xeon).", "r²SCAN+rVV10 elastic constants in VASP, 6 runs (97 to 103 atoms): 647 to 1,080 s each on 16 vCPUs (AMD EPYC, Intel Xeon).", "HSE06 levels in VASP, 4 runs (97 to 103 atoms): 124 to 220 s each on 16 vCPUs (AMD EPYC, Intel Xeon).", "r²SCAN optical spectrum in VASP, 4 runs (97 to 103 atoms): 290 to 543 s each on 16 vCPUs (AMD EPYC, Intel Xeon).", "r²SCAN response to a field in VASP, with no result: 3,273 s on 16 vCPUs (Intel Xeon)."]}